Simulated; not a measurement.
{"formula": "ScRhCu2", "space_group": "I4/mmm", "property": "relaxed structure and formation energy", "method": {"name": "r²SCAN", "program": "dft", "known_error": "On alloys and other crystals with few anions or none in our tests, it missed measured formation enthalpies by 0.05 eV per atom and volumes by 1.5% on average. Its competing phases and elements may have used any of our builds. Put on one zero, their energies agreed within 0.13 meV per atom in nine of ten, but about one magnetic run in fifty ended in another state."}, "notes": ["A learned potential took the relaxation's first steps, and DFT finished it. No distortion of lower symmetry was looked for, except any that an order of spins or orbitals brings, so the crystal may be unstable against one.", "The hull is built from a list of measured and predicted phases of these elements, in the same method. Most of those were relaxed by a learned potential and then loosely by DFT, which in a few left the potential's cell as it was.", "In our tests the cohesive energies of 22 transition metals missed by 0.4 eV per atom on average, and a compound carries its elements' errors in proportion.", "The states at the Fermi level are averaged over about 0.1 eV.", "The formation energy is relative to hcp Sc (ferromagnetic in r²SCAN, unlike the real metal; the moments lower that metal by about 40 meV per Sc atom), fcc Rh and fcc Cu.", "Our list of phases has no other structure of this formula, so none was compared."], "values": {"formation_energy_eV_per_atom": -0.468, "energy_above_hull_meV_per_atom": 69, "cohesive_energy_eV_per_atom": 4.78, "band_gap_eV": 0.0, "states_at_fermi_level_per_eV_per_atom": 0.27, "unenhanced_sommerfeld_coefficient_mJ_per_K2_per_mol_of_atoms": 0.63, "density_g_per_cm3": 8.2, "volume_Å3_per_atom": 13.92, "magnetic_order": "none", "dimensions_of_bonding": 3, "is_polar": false, "nearest_neighbours_Å": {"Cu–Cu": 2.6, "Sc–Rh": 2.6}, "neighbours": {"Sc": "4 Rh at 2.60 Å and 8 Cu at 2.76 Å [cuboctahedron]", "Rh": "4 Sc at 2.60 Å and 8 Cu at 2.76 Å [cuboctahedron]", "Cu": "4 Cu at 2.60 Å, 4 Sc at 2.76 Å and 4 Rh at 2.76 Å [cuboctahedron]"}, "shortest_distances_of_other_pairs_Å": {"Sc–Sc": 3.68, "Rh–Rh": 3.68}, "lowest_mixture_of_other_formulas": [{"formula": "ScRh", "space_group": "Pm-3m", "share_of_atoms": 0.5, "formation_energy_eV_per_atom": -1.075, "structure_is_from": "the Materials Project"}, {"formula": "Cu", "share_of_atoms": 0.5}], "energy_above_that_mixture_meV_per_atom": 69}, "structure": {"cell": {"a": 3.675, "c": 8.246}, "sites": [["Sc", "2a", 0, 0, 0], ["Rh", "2b", 0, 0, 0.5], ["Cu", "4d", 0, 0.5, 0.25]], "relaxed_in": "r²SCAN", "before_relaxation": {"source": "a calculated one from the Alexandria database", "space_group": "I4/mmm", "cell": {"a": 3.726, "c": 8.299}, "sites": [["Sc", "2a", 0, 0, 0], ["Rh", "2b", 0, 0, 0.5], ["Cu", "4d", 0, 0.5, 0.25]]}}, "notes_on_the_results": {"notes": ["No lower state came from starting with parallel spins.", "Its electrons could fill whole bands, but these overlap the next by at least 1.88 eV."]}, "run_times": {"relaxation_and_ground_state": ["The learned potential PET-MAD, first guess at the structure, which DFT may not use (4 atoms): 14 s on 4 vCPUs (AMD EPYC).", "r²SCAN single point, 4 runs (4 atoms): from 6 s to 9 s (both of those: 600 k-points, spin-polarised, light settings) on 4 vCPUs (Intel Xeon), summing to 31 s.", "r²SCAN relaxation (4 atoms, 800 k-points, 6 steps): 13 s on 4 vCPUs (Intel Xeon).", "r²SCAN relaxation (4 atoms, 3,888 k-points, 5 steps): 15 s on 16 vCPUs (Intel Xeon).", "r²SCAN single point with band energies (4 atoms, 864 k-points, bands at 336 k-points): 12 s on 4 vCPUs (Intel Xeon).", "Together these used 8.7 vCPU-minutes."]}}